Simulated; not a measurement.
{"formula": "CuSbS2", "space_group": "Pnma", "property": "pair of antisites", "of": {"defect": "Cu and Sb on each other's sites", "charge": 0}, "method": {"name": "r²SCAN+rVV10 supercell, relaxed in a fixed cell", "program": "dft", "known_error": "It wasn't checked against measurement; in our tests larger cells changed it by up to 0.52 eV, and may change it by more where the two atoms aren't neighbours or leave their sites."}, "notes": ["Two nearby atoms of unlike elements, from among Cu and Sb, were exchanged in a supercell of 96 atoms that repeats every 12.1 Å, and all atoms were relaxed in the fixed cell.", "Only the neutral defect was calculated, though in a crystal with a gap a charged one may cost less.", "The values leave out spin–orbit coupling.", "The remaining notes are on the crystal's structure and ground state.", "r²SCAN+rVV10 puts Cu's and Ag's filled d levels too high, so such a compound's gap is typically 0.6 to 1.1 eV too narrow, and can close."], "caution": "The crystal's structure or ground state is in some doubt; see the notes after the results.", "values": {"energy_to_exchange_two_nearby_atoms_eV": 1.95}, "structure": {"cell": {"a": 6.045, "b": 3.772, "c": 14.41}, "sites": [["Cu", "4c", 0.2458, 0.25, 0.1736], ["Sb", "4c", 0.2738, 0.25, 0.9364], ["S", "4c", 0.1216, 0.25, 0.3224], ["S", "4c", 0.378, 0.25, 0.5986]], "relaxed_in": "r²SCAN+rVV10", "starting_structure": "a measured one from the Crystallography Open Database"}, "ground_state": {"method": "r²SCAN+rVV10", "program": "dft", "energy_above_hull_meV_per_atom": 2, "magnetic_order": "none"}, "notes_on_the_results": {"notes": ["The cheapest pair is Cu–Sb (3.81 Å), whose exchange takes 1.95 eV.", "The mean distance to the atoms that were nearest to each site goes from 2.29 to 2.59 Å with Sb on Cu's site (4 S) and from 2.53 to 2.21 Å with Cu on Sb's site (3 S). The distances that shorten by 0.4 Å or more, to under 3.6 Å, are 2 Cu–Cu from 4.23 to 3.40 Å, 2 Cu–Cu from 3.99 to 3.44 Å and 1 S–Sb from 4.06 to 3.59 Å. One Cu atom moves by 1.0 Å.", "The crystal's gap in r²SCAN+rVV10 is 0.98 eV, and the swap leaves no level deep in it, and no free electrons or holes.", "A learned potential (PET-OMat) gave DFT its first guesses, and found no other low minimum by pushing the atoms around this pair, leaving aside any in which it goes back. Also relaxed: Cu–Sb (3.42 Å), 0.01 eV higher.", "The remaining notes are on the crystal's structure and ground state.", "Learned potentials relaxed some other structures of this formula and put them higher, and DFT didn't calculate them, so one may still be lower."]}, "run_times": {"this_property": ["The learned potential PET-OMat, relaxations of a supercell with an antisite pair (96 atoms, 2 defect positions): 53 s on 16 vCPUs (AMD EPYC).", "r²SCAN+rVV10 relaxation in a fixed cell, 3 runs (96 atoms, 4 k-points): from 45 s (8 steps) to 91 s (10 steps) on 16 vCPUs (AMD EPYC), summing to 3.3 min.", "r²SCAN+rVV10 single point, 6 runs (96 atoms): from 42 s (4 k-points, spin-polarised) to 75 s (12 k-points) on 16 vCPUs (AMD EPYC), summing to 5.5 min.", "r²SCAN+rVV10 single point, 2 runs (16 atoms): 12 s (24 k-points) and 18 s (72 k-points) on 4 vCPUs (AMD EPYC).", "Together these used 2.6 vCPU-hours.", "Its runs, timed or not, include those on the perfect crystal."]}}